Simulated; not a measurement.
{"material": "amorphous Ge₅Se₈₁S₁₄", "family": "infrared chalcogenide glasses", "design": {"base": "Se", "second": "Ge", "second_percent": 5, "third": "S", "third_percent": 14, "fourth": null, "fourth_percent": 0}, "nominal_atomic_percent": {"Ge": 5.0, "S": 14.0, "Se": 81.0}, "method": "One cell of this glass, which learned potentials quenched from the melt and DFT then relaxed. One cell's values scatter about the glass's. The melts were cooled under a load, which was chosen to bring six trial glasses near their measured densities. So fast a quench leaves more disorder than a real glass has, and the composition may really crystallise or unmix. VASP then calculated the cells in r²SCAN+rVV10 at one k-point, without spin. A cell counts as relaxed if no force is over 0.15 eV/Å. A learned potential proposes how the ions follow a strain or a field, and directions in which it slides are pinned. That can leave one cell's modulus a fifth too high. The moduli are Voigt's averages, an upper bound. Neighbours are counted within 0.4 Å of the sum of their covalent radii but not across four-membered rings, and their means are over the atoms. The mean bond length averages each kind of bond's median. The formation energy is from the elements' crystals and molecules, whose runs had their own cutoff and k-meshes, with no correction. The electrons' responses are plain r²SCAN's. The spectrum is of independent electrons on a finer mesh, with the empty bands raised by HSE06's shift. Tauc's line is fitted where α is 100,000 to 400,000 per cm. The index is at 1550 nm, from that spectrum alone. The index leaves out the defects' absorption, below the Tauc gap or under 0.25 eV in r²SCAN. A nearly gapless cell's index can be a fifth from the others'.", "check_against_measurements": {"summary": "Against measurements on chalcogenide films and glasses, this method's mean error, and its root-mean-square error in a change, were: density 3% low and 4% (32 cases, and 1 with no value); Young's modulus 14% low and 20% (32 cases); index 7% high and 11% (18 cases); dielectric constant κ 4% high and 24% (8 cases, and 2 with no value); Tauc gap 22% low and 29% (27 cases). Over amorphous materials of all sorts, they were 1% high and 2% for 50 bond lengths, and 1% high and 13% for 53 coordination numbers. Between like materials the Tauc gap did no better than predicting no change. There were too few cases to judge dielectric constant κ. No formation energy or thermal conductivity was compared.", "properties": {"density": {"bar": "met", "least_change_taken_as_resolved": "10%"}, "Young's modulus": {"bar": "missed, with an error in a change of 20%, against a bar of 13% and 44% for predicting no change", "least_change_taken_as_resolved": "22%"}, "refractive index": {"bar": "missed, with an error in a change of 11%, against a bar of 3.5% and 22% for predicting no change", "least_change_taken_as_resolved": "13%"}, "mean bond length": {"bar": "missed, with an error in a change of 2.7% among films, against a bar of 2% and 22% for predicting no change", "least_change_taken_as_resolved": "4%"}, "mean coordination number": {"bar": "missed, with an error in a change of 13% (15% among films), against a bar of 10% and 69% for predicting no change", "least_change_taken_as_resolved": "17%"}}, "failed": {"Tauc gap, between like materials": "an error in a change of 29%, against a bar of 9% and 24% for predicting no change"}}, "atoms_in_the_cell": {"Ge": 5, "S": 14, "Se": 81}, "density_g_per_cm3": 3.925, "youngs_modulus_gpa": 11.589, "mean_coordination": 2.1, "mean_bond_length_angstrom": 2.325, "formation_energy_ev_per_atom": 0.048, "bulk_modulus_gpa": 9.342, "shear_modulus_gpa": 4.481, "failures": [], "structure_from_the_learned_potential": {"cubic_cell_side_angstrom": 14.542, "positions_angstrom": {"Ge": [[0.387, 3.325, 13.78], [1.411, 14.12, 10.613], [1.831, 3.513, 2.412], [14.294, 1.033, 1.9], [10.006, 11.632, 3.705]], "S": [[3.352, 11.934, 5.507], [5.295, 12.531, 4.685], [4.13, 1.865, 7.492], [7.822, 12.046, 13.886], [6.154, 3.325, 10.151], [1.138, 4.812, 0.731], [9.118, 13.374, 2.581], [5.152, 6.738, 12.944], [11.762, 5.423, 4.97], [9.353, 0.625, 6.899], [8.456, 4.163, 12.581], [12.818, 2.755, 7.264], [1.96, 1.392, 1.746], [0.306, 3.774, 4.064]], "Se": [[12.716, 1.199, 8.86], [3.116, 12.705, 11.518], [10.997, 12.141, 5.833], [6.512, 10.804, 11.048], [8.065, 2.284, 1.251], [11.178, 4.663, 9.896], [4.846, 4.087, 0.916], [13.953, 13.757, 11.875], [1.742, 1.903, 10.734], [13.837, 1.798, 4.117], [10.521, 2.495, 3.527], [8.192, 2.535, 3.642], [2.917, 4.885, 6.071], [13.089, 2.093, 0.161], [0.203, 7.471, 4.868], [3.974, 4.182, 3.136], [8.165, 7.392, 1.831], [2.556, 7.939, 8.201], [10.302, 10.536, 10.898], [5.803, 2.674, 6.268], [4.926, 13.754, 2.989], [1.424, 13.893, 8.239], [7.731, 9.646, 1.968], [0.175, 9.266, 1.369], [8.509, 8.491, 8.201], [5.474, 12.955, 8.787], [12.731, 5.936, 8.756], [1.406, 12.48, 2.657], [3.096, 6.975, 1.77], [5.633, 8.835, 10.24], [13.783, 13.263, 2.273], [0.468, 10.797, 9.172], [11.015, 14.482, 5.619], [10.252, 12.781, 9.958], [4.73, 8.112, 3.154], [4.688, 12.136, 1.199], [13.173, 7.469, 1.218], [14.009, 4.532, 11.961], [7.992, 6.53, 9.412], [5.86, 13.061, 13.976], [2.71, 10.005, 9.302], [14.474, 11.666, 12.806], [6.491, 6.685, 3.436], [1.017, 6.335, 11.812], [10.778, 13.838, 1.212], [11.054, 6.779, 12.714], [7.573, 14.209, 6.017], [1.841, 9.105, 4.731], [10.242, 6.786, 5.712], [9.137, 2.531, 11.269], [11.32, 8.871, 5.179], [5.227, 4.895, 6.728], [5.834, 1.969, 0.759], [11.073, 11.701, 0.26], [7.264, 12.339, 7.437], [14.343, 8.318, 11.986], [10.127, 4.836, 13.821], [4.076, 4.854, 12.492], [4.346, 4.526, 10.147], [2.214, 8.642, 0.369], [11.64, 10.59, 2.269], [11.231, 8.173, 0.002], [2.051, 12.239, 13.592], [11.247, 4.669, 2.956], [7.439, 10.021, 13.166], [13.634, 13.874, 7.832], [3.561, 8.198, 6.099], [8.878, 0.587, 12.628], [10.631, 9.203, 9.057], [4.001, 8.298, 11.894], [2.458, 2.49, 6.241], [2.225, 1.957, 13.025], [10.804, 14.002, 11.848], [8.224, 10.172, 4.208], [1.956, 13.4, 4.851], [5.44, 1.393, 11.165], [9.241, 4.744, 8.533], [14.237, 4.258, 7.902], [13.854, 8.855, 9.72], [6.769, 14.237, 10.408], [13.312, 8.633, 6.349]]}}, "structure_relaxed_by_dft": {"cubic_cell_side_angstrom": 14.502, "positions_angstrom": {"Ge": [[0.359, 3.288, 13.747], [1.422, 14.1, 10.577], [1.825, 3.422, 2.409], [14.27, 0.92, 1.843], [10.011, 11.56, 3.818]], "S": [[3.555, 12.131, 5.444], [5.451, 12.525, 4.341], [4.205, 1.897, 7.537], [7.703, 12.051, 13.94], [6.191, 3.332, 10.132], [1.057, 4.756, 0.779], [9.142, 13.316, 2.699], [4.931, 6.743, 12.927], [11.875, 5.307, 4.797], [9.346, 0.451, 7.016], [8.593, 4.009, 12.628], [12.945, 2.938, 7.164], [1.974, 1.315, 1.668], [0.318, 3.625, 4.09]], "Se": [[12.868, 1.341, 8.745], [3.057, 12.728, 11.66], [11.122, 12.03, 5.891], [6.299, 10.8, 11.051], [7.985, 2.355, 1.196], [11.159, 4.443, 9.829], [4.818, 4.233, 0.922], [13.834, 13.755, 11.663], [1.752, 1.937, 10.689], [13.852, 1.625, 4.085], [10.443, 2.386, 3.477], [8.112, 2.485, 3.607], [2.908, 4.897, 6.136], [13.035, 1.979, 0.119], [0.351, 7.534, 4.689], [3.955, 4.156, 3.129], [8.09, 7.55, 1.816], [2.509, 8.014, 8.172], [9.959, 10.107, 11.038], [5.83, 2.737, 6.252], [5.11, 14.11, 2.967], [1.579, 13.815, 8.211], [7.604, 9.77, 2.136], [0.151, 9.265, 1.258], [8.567, 8.242, 8.112], [5.37, 13.043, 8.769], [12.643, 5.965, 8.966], [1.436, 12.315, 2.656], [3.021, 6.992, 1.796], [5.599, 8.775, 10.22], [13.777, 13.108, 2.276], [0.385, 10.835, 9.215], [11.04, 14.372, 5.729], [9.653, 12.304, 10.126], [4.659, 8.093, 3.183], [4.429, 12.866, 1.011], [13.139, 7.436, 1.106], [13.908, 4.557, 11.993], [7.992, 6.259, 9.241], [5.936, 13.385, 13.829], [2.634, 10.084, 9.276], [14.311, 11.776, 12.853], [6.453, 6.672, 3.369], [1.038, 6.314, 11.773], [10.75, 13.716, 1.236], [11.014, 6.782, 12.521], [7.573, 14.102, 5.966], [1.906, 9.274, 4.713], [10.387, 6.622, 5.712], [9.081, 2.389, 11.245], [11.412, 8.734, 5.256], [5.205, 4.937, 6.745], [5.759, 2.099, 0.622], [10.963, 11.566, 0.324], [7.052, 12.27, 7.365], [14.403, 8.332, 12.092], [10.467, 4.697, 13.563], [3.976, 4.802, 12.39], [4.34, 4.505, 10.076], [2.203, 8.612, 0.302], [11.534, 10.439, 2.331], [11.172, 8.085, 14.448], [1.838, 12.508, 13.703], [11.195, 4.539, 2.848], [7.119, 10.071, 13.219], [13.759, 13.993, 7.673], [3.569, 8.308, 6.109], [9.112, 0.52, 12.76], [10.605, 8.951, 9.131], [3.833, 8.251, 11.751], [2.499, 2.504, 6.339], [2.194, 1.921, 12.996], [10.738, 13.762, 11.615], [8.203, 10.162, 4.393], [2.114, 13.479, 4.69], [5.464, 1.462, 11.181], [9.277, 4.509, 8.359], [14.259, 4.504, 7.836], [13.757, 8.899, 9.874], [6.719, 14.2, 10.413], [13.437, 8.408, 6.36]]}}, "run_times": ["melt and quench on a learned NEP in LAMMPS, and an anneal on PET-MAD-S 1.6, 6 runs (100 atoms): 1,401 to 1,652 s each on 4 vCPUs (AMD EPYC).", "r²SCAN+rVV10 relaxation in VASP, 6 runs (100 atoms): 949 to 3,535 s each on 16 vCPUs (AMD EPYC).", "r²SCAN response to a field in VASP, 4 runs (100 atoms): 1,326 to 3,367 s each on 16 vCPUs (AMD EPYC, Intel Xeon).", "r²SCAN+rVV10 force constants in VASP, 4 runs (100 atoms): 796 to 1,245 s each on 16 vCPUs (AMD EPYC, Intel Xeon).", "r²SCAN+rVV10 elastic constants in VASP, with no result, 2 runs: 1,496 to 1,922 s each on 16 vCPUs (AMD EPYC).", "HSE06 levels in VASP, 4 runs (100 atoms): 222 to 381 s each on 16 vCPUs (AMD EPYC, Intel Xeon).", "r²SCAN optical spectrum in VASP, 4 runs (100 atoms): 582 to 1,056 s each on 16 vCPUs (AMD EPYC).", "r²SCAN+rVV10 elastic constants in VASP, 4 runs (100 atoms): 1,508 to 2,652 s each on 16 vCPUs (AMD EPYC)."]}